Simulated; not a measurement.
{"formula": "ErCo3B2", "space_group": "P6/mmm", "property": "phonon-limited electrical resistivity", "method": {"name": "An attempt at harmonic phonons and their coupling to each spin's electrons by linear response in PBEsol, without spin–orbit coupling", "program": "our DFT code", "known_error": "It leaves out magnons and disorder of the spins, and in our tests it gave 0.24 to 0.79 times the measured resistivities of seven magnets that are ordered at 300 K, and Fe's current a polarisation of 21%, against 77% measured in a film (arXiv:2412.20531), but no crystal in those tests has 4f moments."}, "notes": ["It's in PBEsol since we don't run r²SCAN's linear response on magnets.", "The remaining notes are on the crystal's structure and ground state.", "Er is calculated as trivalent, with its 4f electrons held in the core, so their moment and levels are left out. Its PAW file is pslibrary's, regenerated with an added f projector that was set by agreement with VASP.", "r²SCAN puts the magnetic metals Cr, Fe and Co too low in energy beside many of their compounds, so one that has been made can seem unstable, most of all where that element is among its competing phases.", "r²SCAN can give a metal moments that are too large, or that the real one lacks, and can choose the wrong order."], "structure": {"cell": {"a": 4.997, "c": 2.929}, "sites": [["Er", "1a", 0, 0, 0], ["Co", "3g", 0.5, 0, 0.5], ["B", "2c", "1/3", "2/3", 0]], "relaxed_in": "r²SCAN", "starting_structure": "a measured one from the Crystallography Open Database"}, "values": {"resistivity_300K_microohm_cm": null}, "ground_state": {"method": "r²SCAN", "program": "our DFT code", "energy_above_hull_meV_per_atom": 13, "magnetic_order_without_4f_moments": "ferrimagnetic", "kind_of_order_is_decided_in_this_method": false}, "notes_on_the_results": {"notes": ["No value is given. PBEsol loses its moments, so the response would be of another state than the ground state's. Either state may be the real one."]}, "run_times": {"this_property": ["Our DFT code, PBEsol single point, 2 runs (6 atoms, spin-polarised): 10 s (144 k-points) and 53 s (1,400 k-points) on 4 vCPUs (Intel Xeon).", "Our DFT code, PBEsol relaxation (6 atoms, 540 k-points, 10 steps): 70 s on 4 vCPUs (Intel Xeon).", "Our DFT code, PBEsol relaxation (6 atoms, 1,400 k-points, 6 steps): 21 s on 16 vCPUs (Intel Xeon).", "Together these used 14 vCPU-minutes."]}}